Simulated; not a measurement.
{"material": "amorphous SiO₂/largely crystalline HfO₂ with an oxide layer of 50% Pr and 50% W", "family": "dipole layers between amorphous silica and largely crystalline hafnia", "design": {"dopant": "Pr", "codopant": "W", "share": 50}, "added_cations_1e14_per_cm2": {"Pr": 3.63, "W": 3.63}, "method": "Learned potentials made this structure. NEP89 quenched the two films, and PET-MAD relaxed them, and then, with every mass set to 25 u, melted the middle of the stack at 5000 K, held it at 3200 K for 4.5 ps, cooled it to 1400 K in 9 ps and then to 100 K, and relaxed it. r²SCAN in our DFT code at 500 eV (PAW, Γ point, dipole correction) then relaxed it for up to 12 steps, towards 0.12 eV/Å. Atoms tagged 0 stayed where the potentials put them, and those tagged 2 moved as one body. The undoped stacks' and crystalline oxides' values were calculated beforehand in our DFT code, with the same PAW files. A threshold shift is the vacuum step of a blank, which is the same stack with a layer of HfO₂, less this stack's. The learned potential is poor for open 4f shells, so it melted La in place of Pr, and only the DFT relaxation tells the two apart. There Pr is trivalent, with its 4f electrons held in the core, so their levels are left out of the gap.", "check_against_measurements": "This method missed its check: for six elements, differences between mean shifts were 0.32 V off, where 0.25 was allowed and predicting no change gives 0.44. That supports a large change's direction, and not its size. The other quantities are unchecked. No measured shift was compared for Pr. No measured shift was compared for W.", "limits": "There is no silicon channel, gate metal or fixed charge, and the layer was put at the interface by hand. The potentials have no explicit long-range electrostatics. PET-MAD's energies favour large dipoles more than r²SCAN's do, so it probably exaggerates differences between layers. The slab's free faces can set its gap. The melt's height is fixed by an assumed volume for each oxide, which the added thickness mostly repeats.", "note": "This is one small glass. Its step scatters from glass to glass by 0.6 to 1.2 V, depending on the layer, so only the mean of many is a prediction. A state's shares are as our DFT code divides it among the atoms, and another division would give other shares.", "caution": "Some of these results are doubtful; see the notes after them.", "zero_of_the_shifts": "The blank only adds HfO₂ to HfO₂, which should shift nothing, yet its vacuum step lies 0.26 ± 0.05 V from that of the stack with no layer, for an unknown cause. So the zero of these shifts is unsure by about that much, and those from the blank were mostly more negative than the measured ones.", "threshold_shift_of_all_cells_V": {"mean": -0.408, "standard_error": 0.081, "cells": 127, "mean_from_the_stack_with_no_layer": -0.145}, "r2SCAN": {"vacuum_step_hafnia_less_silica_eV": -2.325, "slab_gap_eV": 1.554, "highest_filled_state_shares": {"O": 0.94, "Si": 0.06, "Hf": 0.0, "W": 0.0, "Pr": 0.0}, "lowest_empty_state_shares": {"O": 0.41, "Si": 0.0, "Hf": 0.06, "W": 0.48, "Pr": 0.05}, "threshold_shift_V": 0.698, "largest_force_left_eV_per_angstrom": 0.988, "dopants": {"Pr": {"effective_coordination_number": 6.51, "oxygen_bond_angstrom": 2.48, "share_of_its_oxygens_on_Si": 0.21, "share_of_its_oxygens_on_Hf": 0.42}, "W": {"effective_coordination_number": 4.14, "oxygen_bond_angstrom": 1.81, "share_of_its_oxygens_on_Si": 0.11, "share_of_its_oxygens_on_Hf": 0.33}}, "Si_O_Si_bridges": 46, "oxygens_on_one_Si": 4, "O_O_bonds": 0}, "structure_from_the_learned_potentials": {"cell_angstrom": [10.5, 10.5, 30.0], "elements": "O O O Si O Si Si Si O O O O O O Si O Si Si O O O O O O Si O Si O O Si Si Si O Si O O O Si Si O O O O O O O O Si O O O Si O Si O O O O O O Si O Si O Si O Si O Si O Si O O O O O O O Hf O O O O O O Hf Hf Hf O Hf O Hf O O Hf O O O O O O O O O O Hf O O Hf O O O O Hf O Hf Hf O O O O Hf O Hf O O Hf O O O Hf Hf O O Hf Hf Hf Hf O Hf Hf O O Hf O O O W Pr O O Pr O Pr O O O O O O O O O W W O O W O Pr", "tags": "10100011111111100111100011000101010111110011101110101110000000100111000011211211212212221111122212121121122211221111222221211221111121222221222111111111111111111111111111", "positions_angstrom": [[5.505, 7.814, 11.402], [4.009, 0.845, 5.756], [0.316, 0.16, 14.57], [4.506, 9.771, 5.871], [3.148, 3.468, 6.223], [2.521, 4.906, 6.819], [3.158, 4.868, 9.744], [9.195, 2.937, 9.253], [5.129, 10.41, 12.249], [9.701, 5.541, 10.879], [9.386, 2.295, 12.503], [9.968, 9.119, 12.292], [1.791, 5.567, 10.268], [8.266, 7.129, 12.253], [5.308, 1.53, 12.212], [4.399, 2.02, 8.116], [7.486, 9.611, 6.062], [3.842, 1.888, 9.695], [4.461, 2.001, 13.491], [3.083, 0.578, 10.066], [7.463, 9.558, 11.948], [7.993, 0.663, 5.921], [10.472, 0.589, 6.305], [8.596, 8.468, 5.648], [5.918, 9.376, 11.335], [7.04, 5.863, 10.368], [9.773, 7.464, 6.204], [3.448, 8.718, 5.159], [9.188, 4.302, 8.333], [1.6, 0.358, 13.578], [3.411, 1.947, 6.818], [8.195, 5.713, 11.478], [0.634, 7.739, 5.314], [0.372, 2.634, 11.803], [2.069, 1.305, 7.476], [1.917, 9.441, 12.756], [0.989, 6.876, 12.399], [8.654, 8.53, 11.556], [0.732, 5.541, 11.47], [7.978, 2.967, 10.332], [2.666, 6.396, 6.111], [0.243, 10.16, 8.701], [8.918, 8.514, 9.961], [3.018, 3.301, 10.009], [0.856, 4.122, 12.269], [9.349, 5.873, 6.131], [5.94, 9.833, 9.798], [0.949, 8.449, 11.921], [0.954, 8.305, 10.291], [8.902, 1.745, 8.199], [5.124, 2.154, 10.758], [9.834, 4.478, 6.844], [4.428, 5.605, 10.45], [7.97, 2.926, 11.944], [0.03, 2.669, 10.194], [1.863, 9.152, 7.0], [10.144, 7.732, 7.78], [6.03, 9.548, 5.289], [9.42, 3.087, 6.039], [0.948, 4.583, 6.993], [9.185, 1.55, 6.599], [3.348, 5.159, 8.177], [5.625, 6.65, 10.237], [7.209, 9.273, 7.625], [2.166, 7.961, 5.885], [6.902, 1.898, 12.591], [10.339, 8.653, 9.126], [7.829, 4.461, 12.454], [1.078, 0.036, 7.361], [4.611, 9.432, 7.468], [5.838, 8.989, 8.423], [5.655, 7.423, 8.811], [8.599, 4.2, 17.844], [3.138, 7.894, 21.003], [1.57, 4.338, 24.788], [10.479, 8.293, 17.15], [7.823, 6.047, 15.309], [4.009, 0.829, 24.838], [9.607, 0.7, 19.634], [8.083, 4.098, 20.757], [1.605, 2.591, 22.832], [8.717, 6.467, 20.15], [1.569, 0.838, 24.785], [6.822, 7.832, 24.789], [8.163, 0.882, 21.084], [5.447, 4.332, 23.315], [0.199, 4.335, 23.313], [8.115, 6.081, 24.413], [0.438, 4.467, 21.181], [6.886, 2.455, 20.579], [0.492, 0.826, 21.183], [1.883, 6.183, 20.739], [5.961, 7.808, 21.051], [4.012, 4.331, 24.839], [5.446, 0.83, 23.316], [9.26, 0.834, 24.841], [5.617, 0.819, 21.122], [1.607, 9.583, 22.831], [8.447, 7.024, 17.694], [9.263, 4.333, 24.838], [2.939, 4.392, 20.998], [0.519, 7.851, 21.024], [9.578, 2.586, 23.023], [6.18, 0.423, 15.088], [5.666, 9.657, 19.193], [8.113, 9.581, 24.414], [9.583, 9.586, 23.025], [4.33, 2.581, 23.025], [6.938, 9.727, 20.76], [3.938, 0.733, 17.027], [6.857, 6.083, 22.829], [9.581, 6.083, 23.019], [4.882, 6.244, 14.965], [4.226, 4.318, 19.37], [0.562, 6.012, 19.004], [9.617, 4.631, 19.612], [8.112, 2.583, 24.416], [4.332, 9.58, 23.023], [6.858, 9.577, 22.832], [6.822, 4.335, 24.785], [1.571, 7.832, 24.782], [4.364, 0.704, 19.037], [1.608, 6.08, 22.826], [9.878, 7.881, 19.044], [0.574, 9.694, 19.186], [4.332, 6.081, 23.022], [0.196, 0.836, 23.315], [5.364, 2.544, 19.129], [1.327, 1.514, 12.45], [5.631, 4.232, 21.15], [1.921, 9.583, 20.682], [1.688, 2.708, 20.601], [9.263, 7.831, 24.835], [8.545, 9.32, 19.621], [0.199, 7.832, 23.31], [5.45, 7.83, 23.316], [2.863, 6.08, 24.411], [2.862, 2.582, 24.414], [4.012, 7.83, 24.839], [6.928, 5.871, 20.768], [2.863, 9.579, 24.413], [6.855, 2.581, 22.833], [6.819, 0.832, 24.785], [4.518, 7.803, 19.394], [4.144, 4.713, 17.329], [0.316, 3.246, 16.648], [5.757, 5.921, 19.166], [9.275, 2.538, 17.186], [6.259, 4.898, 16.575], [2.913, 0.954, 20.431], [10.449, 2.693, 19.407], [1.883, 5.129, 17.062], [4.332, 9.166, 14.957], [8.509, 0.251, 14.206], [8.066, 1.891, 18.789], [3.156, 9.368, 18.917], [2.716, 0.696, 14.727], [5.183, 2.772, 15.831], [5.125, 7.726, 17.363], [0.043, 6.082, 15.685], [8.329, 2.274, 15.723], [2.588, 3.17, 18.848], [2.497, 7.457, 16.269], [4.224, 7.655, 15.811], [9.113, 7.1, 15.986], [9.966, 0.812, 17.501], [3.16, 6.223, 19.13], [4.624, 1.215, 15.276], [8.777, 8.623, 15.051], [1.449, 9.958, 16.788]]}, "structure_after_r2SCAN": {"cell_angstrom": [10.5, 10.5, 30.0], "elements": "O O O Si O Si Si Si O O O O O O Si O Si Si O O O O O O Si O Si O O Si Si Si O Si O O O Si Si O O O O O O O O Si O O O Si O Si O O O O O O Si O Si O Si O Si O Si O Si O O O O O O O Hf O O O O O O Hf Hf Hf O Hf O Hf O O Hf O O O O O O O O O O Hf O O Hf O O O O Hf O Hf Hf O O O O Hf O Hf O O Hf O O O Hf Hf O O Hf Hf Hf Hf O Hf Hf O O Hf O O O W Pr O O Pr O Pr O O O O O O O O O W W O O W O Pr", "tags": "10100011111111100111100011000101010111110011101110101110000000100111000011211211212212221111122212121121122211221111222221211221111121222221222111111111111111111111111111", "positions_angstrom": [[5.498, 7.842, 11.392], [4.009, 0.845, 5.756], [0.229, 0.179, 14.384], [4.506, 9.771, 5.871], [3.148, 3.468, 6.223], [2.521, 4.906, 6.819], [3.142, 4.866, 9.74], [9.178, 2.944, 9.235], [5.121, 10.474, 12.201], [9.673, 5.551, 10.857], [9.352, 2.274, 12.44], [9.96, 9.091, 12.244], [1.755, 5.542, 10.241], [8.236, 7.144, 12.234], [5.257, 1.586, 12.141], [4.399, 2.02, 8.116], [7.486, 9.611, 6.062], [3.836, 1.888, 9.69], [4.389, 2.08, 13.404], [3.133, 0.59, 10.132], [7.45, 9.59, 11.931], [7.993, 0.663, 5.921], [10.472, 0.589, 6.305], [8.596, 8.468, 5.648], [5.892, 9.41, 11.317], [7.004, 5.86, 10.37], [9.773, 7.464, 6.204], [3.448, 8.718, 5.159], [9.188, 4.302, 8.333], [1.565, 0.322, 13.437], [3.411, 1.947, 6.818], [8.173, 5.728, 11.46], [0.634, 7.739, 5.314], [0.351, 2.632, 11.756], [2.069, 1.305, 7.476], [1.906, 9.405, 12.653], [0.982, 6.846, 12.381], [8.626, 8.543, 11.531], [0.702, 5.524, 11.441], [7.956, 2.992, 10.302], [2.666, 6.396, 6.111], [0.243, 10.16, 8.701], [8.884, 8.528, 9.937], [2.995, 3.303, 9.997], [0.812, 4.114, 12.262], [9.349, 5.873, 6.131], [5.948, 9.85, 9.78], [0.923, 8.405, 11.864], [0.927, 8.247, 10.243], [8.902, 1.745, 8.199], [5.144, 2.245, 10.705], [9.834, 4.478, 6.844], [4.386, 5.635, 10.459], [7.943, 2.956, 11.907], [0.015, 2.684, 10.159], [1.863, 9.152, 7.0], [10.144, 7.732, 7.78], [6.03, 9.548, 5.289], [9.42, 3.087, 6.039], [0.948, 4.583, 6.993], [9.185, 1.55, 6.599], [3.348, 5.159, 8.177], [5.597, 6.663, 10.24], [7.209, 9.273, 7.625], [2.166, 7.961, 5.885], [6.865, 1.935, 12.557], [10.312, 8.657, 9.111], [7.83, 4.476, 12.444], [1.078, 0.036, 7.361], [4.611, 9.432, 7.468], [5.838, 8.989, 8.423], [5.655, 7.423, 8.811], [8.158, 4.274, 17.45], [2.574, 7.862, 20.622], [0.99, 4.293, 24.396], [10.252, 7.941, 16.87], [7.138, 6.261, 14.937], [3.429, 0.784, 24.446], [9.044, 0.671, 19.2], [7.534, 4.094, 20.442], [1.025, 2.546, 22.439], [8.139, 6.417, 19.738], [0.989, 0.793, 24.392], [6.242, 7.788, 24.396], [7.593, 0.836, 20.652], [4.866, 4.287, 22.922], [-0.382, 4.29, 22.92], [7.535, 6.036, 24.02], [-0.123, 4.397, 20.845], [6.392, 2.452, 20.199], [-0.126, 0.789, 20.788], [1.329, 6.153, 20.329], [5.382, 7.741, 20.628], [3.432, 4.286, 24.446], [4.866, 0.785, 22.923], [8.679, 0.789, 24.448], [5.063, 0.825, 20.719], [1.027, 9.538, 22.438], [7.93, 7.135, 17.292], [8.682, 4.288, 24.446], [2.3, 4.327, 20.4], [-0.068, 7.794, 20.646], [8.998, 2.541, 22.63], [6.06, 0.474, 15.018], [5.092, 9.633, 18.849], [7.533, 9.536, 24.022], [9.003, 9.541, 22.632], [3.75, 2.536, 22.633], [6.378, 9.681, 20.338], [3.792, 0.684, 16.808], [6.276, 6.039, 22.437], [9.001, 6.038, 22.627], [4.302, 6.078, 14.618], [3.645, 4.203, 18.862], [0.007, 5.937, 18.678], [9.079, 4.57, 19.294], [7.532, 2.538, 24.023], [3.751, 9.535, 22.63], [6.278, 9.532, 22.439], [6.241, 4.29, 24.393], [0.991, 7.787, 24.39], [3.778, 0.838, 18.871], [1.027, 6.035, 22.434], [9.332, 7.828, 18.676], [0.006, 9.665, 18.778], [3.752, 6.036, 22.63], [-0.385, 0.792, 22.923], [4.98, 2.577, 18.743], [1.321, 1.513, 12.357], [5.046, 4.225, 20.789], [1.343, 9.52, 20.315], [1.17, 2.54, 20.272], [8.683, 7.786, 24.442], [7.992, 9.301, 19.203], [-0.382, 7.787, 22.918], [4.87, 7.785, 22.923], [2.282, 6.035, 24.018], [2.281, 2.538, 24.021], [3.431, 7.785, 24.446], [6.336, 5.828, 20.36], [2.283, 9.534, 24.02], [6.275, 2.536, 22.44], [6.238, 0.787, 24.393], [3.943, 7.846, 18.968], [3.36, 4.623, 16.954], [0.013, 3.478, 16.429], [5.224, 5.767, 18.702], [8.984, 2.674, 16.814], [5.688, 5.063, 16.354], [2.383, 0.761, 20.425], [10.052, 2.676, 18.99], [1.221, 5.7, 16.564], [4.588, 8.938, 14.31], [8.37, 0.407, 14.003], [7.671, 2.004, 18.415], [2.59, 9.409, 18.552], [2.702, 0.559, 14.577], [5.076, 2.844, 15.793], [4.614, 7.632, 16.943], [-0.606, 6.056, 15.083], [8.18, 2.458, 15.273], [2.414, 2.474, 18.665], [2.111, 7.853, 15.56], [3.904, 7.675, 15.272], [8.555, 7.133, 15.561], [9.528, 0.87, 17.057], [2.586, 6.289, 18.695], [4.525, 1.295, 15.179], [8.486, 8.75, 14.81], [1.045, 9.888, 16.509]]}, "notes_on_the_results": {"known_limit": "Where our DFT code holds a lanthanide's 4f shell in the core, it uses pslibrary's PAW files with an added f projector. That projector was set by agreement with VASP, so a repeat in VASP isn't wholly independent. "}, "run_times": ["melt and quench of 2 cells with the learned potential PET-MAD, 64 runs (170 atoms): 2,576 to 5,684 s each on 4 vCPUs (AMD EPYC, Intel Xeon).", "r²SCAN relaxation in our DFT code, 128 runs (170 atoms): 158 to 1,750 s each on 16 vCPUs (AMD EPYC, Intel Xeon).", "HSE06 single point in our DFT code, 4 runs (170 atoms): 580 to 999 s each on 16 vCPUs (AMD EPYC, Intel Xeon)."]}